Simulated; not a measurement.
{"formula": "CuSbOSe", "space_group": "Pmc2_1", "property": "Bader charges", "method": {"name": "r²SCAN, with Bader's analysis of the density", "program": "our DFT code", "known_error": "In our tests on over 100 crystals, our DFT code's and VASP's mean charges of an element differed by 0.01 e in the median, and by about 0.3 e at most, in perchlorates, where our DFT code's match a calculation with all the electrons."}, "notes": ["Sites are numbered by element in the order of the structure's list, and are given only where an element's atoms differ by 0.05 e or more.", "A Bader charge is not an oxidation state: in a salt it's usually smaller, and in an alloy it also counts how the atoms share the space.", "Our own script averages the atoms' charges, and gives any maximum of the density on a bond between two like atoms of a non-metal or metalloid to those atoms.", "The values leave out spin–orbit coupling.", "The remaining notes are on the crystal's structure and ground state.", "r²SCAN puts Cu's and Ag's filled d levels too high, so such a compound's gap is typically 0.6 to 1.1 eV too narrow, and can close."], "structure": {"cell": {"a": 10.678, "b": 9.776, "c": 5.69}, "sites": [["Cu", "4c", 0.1265, 0.0341, 0], ["Cu", "4c", 0.3277, 0.0353, 0.3132], ["Sb", "2a", 0, 0.3343, 0.6954], ["Sb", "2b", 0.5, 0.3223, 0.5722], ["Sb", "4c", 0.254, 0.4012, 0.1265], ["O", "4c", 0.1428, 0.4725, 0.8238], ["O", "4c", 0.3655, 0.4572, 0.4497], ["Se", "2a", 0, 0.2213, 0.1126], ["Se", "2b", 0.5, 0.1701, 0.1922], ["Se", "4c", 0.2327, 0.1614, 0.6435]], "relaxed_in": "r²SCAN", "starting_structure": "a calculated one from the Open Quantum Materials Database"}, "values": {"mean_charges_e": {"Cu": 0.33, "Sb": 1.7, "O": -1.29, "Se": -0.75}, "charges_of_unlike_sites_e": {"Sb1": 1.5, "Sb2": 1.53, "Sb3": 1.89, "Se1": -0.71, "Se2": -0.72, "Se3": -0.78}, "mean_basin_volumes_Å3": {"Cu": 14.5, "Sb": 19.9, "O": 13.6, "Se": 26.4}}, "ground_state": {"method": "r²SCAN", "program": "our DFT code", "energy_above_hull_meV_per_atom": 56, "magnetic_order": "none"}, "run_times": {"this_property": ["Our DFT code, r²SCAN single point with Bader charges (32 atoms, 72 k-points): 40 s on 16 vCPUs (AMD EPYC)."]}}